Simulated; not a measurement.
{"formula": "K2FeSe2", "space_group": "Ibam", "property": "electric field gradients and quadrupole couplings", "method": {"name": "r²SCAN+rVV10", "program": "dft", "known_error": "In our tests on 74 crystals, none a known magnet or with a U, 83 quadrupole couplings lay typically 10% from the measured ones, but small ones can be far off, and in four salts with nearly degenerate d orbitals Fe's Mössbauer splittings were mostly 1.6 to 3 times too large."}, "notes": ["The gradients are for atoms at rest. Vzz is the tensor's principal value of largest size. A coupling is the size of eQVzz/h, for the isotope's tabulated quadrupole moment Q (Stone, IAEA, INDC(NDS)-0833, 2021).", "The gradients are those of the magnetic state, whose order, uneven filling of the orbitals or slight distortion can give a site a gradient or an asymmetry that the structure's symmetry forbids. Where it makes a site's atoms differ, the largest is given. An NQR line leaves out the hyperfine field of that order, which would split it.", "The remaining notes are on the crystal's structure and ground state.", "Without a U, the gap in r²SCAN+rVV10 of a compound with moments on an open d shell can be several times too narrow.", "r²SCAN+rVV10 can choose the wrong magnetic order, or give one to a crystal that really has none.", "r²SCAN puts the magnetic metals Cr, Fe and Co too low in energy beside many of their compounds, so this crystal's energy above the hull may be too high."], "structure": {"cell": {"a": 6.999, "b": 13.13, "c": 6.159}, "sites": [["K", "8j", 0.1664, 0.3542, 0], ["Fe", "4a", 0, 0, 0.25], ["Se", "8j", 0.1937, 0.1044, 0]], "relaxed_in": "r²SCAN+rVV10", "starting_structure": "a calculated one from the Open Quantum Materials Database"}, "values": {"sites": {"K": {"Vzz_1e21_V_per_m2": -0.92, "asymmetry": 0.18, "Vzz_axis": "towards a neighbouring Se", "isotope": "39K", "quadrupole_coupling_size_MHz": 1.33, "highest_NQR_line_MHz": 0.671}, "Fe": {"Vzz_1e21_V_per_m2": -1.6, "asymmetry": 0.12}, "Se": {"Vzz_1e21_V_per_m2": -5.62, "asymmetry": 0.13}}}, "ground_state": {"method": "r²SCAN+rVV10", "program": "dft", "energy_above_hull_meV_per_atom": 11, "magnetic_order": "antiferromagnetic"}, "run_times": {"this_property": ["r²SCAN+rVV10 single point with electric field gradients (20 atoms, 64 k-points, spin-polarised): 27 s on 16 vCPUs (AMD EPYC)."]}}